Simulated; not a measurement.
{"formula": "Mg6Se5S", "space_group": "C2/m", "property": "point defect", "of": {"defect": "F on S's site"}, "method": {"name": "r²SCAN supercell at one k-point, searched from several starting structures in PBEsol, corrected for its size, and set against HSE06's band edges", "program": "VASP 6.6.1, with our DFT code for the band edges and the permittivity, and pydefect 0.10.1 for the correction", "known_error": "Twenty donors' levels were 0.15 eV from measured ones on average, but the seven deeper than 0.1 eV were 0.4 off and the worst 1.4; formation energies were 0.5 eV off for Schottky and Frenkel pairs, nearly all in halides, and a like calculation of neutral oxygen vacancies was 0.8 eV off."}, "notes": ["Charges from +1 to −1 were calculated, in a supercell of 48 atoms whose images lie 10.2 Å apart. There, at one mean-value k-point, away from Γ, VASP relaxed eleven defect structures with PBEsol, and then, with r²SCAN, the best at each charge that the defect held. A relaxation stops, often at its first step in the second functional, once it is predicted to gain under 4 meV more in the first or 8 meV in the second, and that gain is counted. One that runs out of steps may have up to 50 meV left. The size correction (after Kumagai and Oba) uses a static permittivity of 17.1 to 17.2 by axis.", "Aligned by the mean electrostatic potential, HSE06's valence-band top lies 0.34 eV below r²SCAN's, and its conduction-band bottom 0.10 eV below r²SCAN's, whose gap is 2.54 eV with the supercell's settings. Unless it is said below, a deep level stays put while those edges move, so its depth changes by that edge's shift.", "The remaining notes are on the crystal's structure and ground state.", "The gap in r²SCAN is typically 20 to 30% too narrow, by our tests."], "caution": "Some of these results are doubtful; see the notes after them.", "structure": {"cell": {"a": 6.65, "b": 11.519, "c": 6.648, "beta": 109.47}, "sites": [["Mg", "4i", 0.2573, 0, 0.7463], ["Mg", "8j", 0.2447, 0.3375, 0.7469], ["Se", "2a", 0, 0, 0], ["Se", "4g", 0, 0.3331, 0], ["Se", "4h", 0, 0.1669, 0.5], ["S", "2d", 0, 0.5, 0.5]], "relaxed_in": "r²SCAN", "starting_structure": "a calculated one from the Alexandria database"}, "values": {"host_band_gap_eV": 2.78, "stable_charges": [1, 0], "transition_levels": [{"charges": "+1/0", "above_valence_band_eV": 2.76, "below_conduction_band_eV": 0.01, "kind": "shallow donor"}], "formation_energy_with_fermi_level_at_valence_band_top_eV": {"+1": -1.04, "0": 1.73, "-1": 5.05}, "formation_energy_with_fermi_level_in_mid_gap_eV": 0.35, "growth_for_these_energies": {"favours_the_defect": "most", "chemical_potentials_from_elements_at_0_K_eV": {"F": -5.75, "S": -3.35}, "in_equilibrium_with": ["the phases into which the crystal would decompose, in its place", "elemental Mg", "solid MgS from the Materials Project", "solid MgF₂ from the Materials Project"]}}, "ground_state": {"method": "r²SCAN", "program": "our DFT code", "energy_above_hull_meV_per_atom": 16, "magnetic_order": "none"}, "notes_on_the_results": {"notes": ["The level (+1/0) is shallow: no deeper state of its electron was found by a search that began in PBEsol, and a hydrogen-like model with a calculated band mass of 0.31 free-electron masses binds it by roughly 0.014 eV. No negative state was found to be stable in the gap (though the crossing (+1/−1) lies only 0.27 eV inside the conduction band).", "At a charge of +1, it has 3 Mg at 2.15 to 2.18 Å, where S had 6 Mg at 2.66 Å (of which 3 Mg are now 3.48 to 3.51 Å away), and lies 0.8 Å off the site.", "At a charge of −1 it or the atoms near it can rearrange, but the best such structure that was found misses being stable by 0.54 eV where it comes nearest: it has 3 Mg at 2.06 Å, where S had 6 Mg at 2.66 Å (of which 3 Mg are now 3.31 to 3.35 Å away), and lies 1.2 Å off the site.", "These energies put the crystal 16 meV per atom above its competing phases of other formulas, which is within the functional's error, so it is taken as level with them, which narrows the chemical potentials' range or fixes them.", "F₂ is taken as no richer than at 1000 K and 1 bar, and all else is at 0 K. With the Fermi level less than 1.04 eV above the valence-band top its energy is below zero, so it would form until it had pushed the Fermi level back.", "Only the nearest neighbours are listed, so longer bonds may be left out. HSE06 often makes so wide a gap too narrow, by a few tenths of an eV or, in the widest, by over 2 eV, so levels may lie further from one edge or both than is given, and one just inside the true gap may be missed. The edges' error also passes into the formation energies of charged states, and of those with a shallow or localised carrier."]}, "run_times": {"this_property": ["Our DFT code, r²SCAN single point (12 atoms, 36 k-points): 6 s on 4 vCPUs (AMD EPYC).", "Our DFT code, HSE06 single point with band energies (12 atoms, 36 k-points, bands at 2 k-points): 66 s on 16 vCPUs (AMD EPYC).", "Our DFT code, r²SCAN single point with band energies (12 atoms, 100 k-points, bands at 4 k-points): 13 s on 4 vCPUs (AMD EPYC).", "Our DFT code, r²SCAN DFPT Γ-point phonons, permittivity and Born charges with their ground state (12 atoms, 4×4×4 k-mesh, further k-points of its own for the field's response): 51 s on 16 vCPUs (AMD EPYC).", "pydefect, finite-size charge corrections, 9 runs: 2 to 3 s each on 4 vCPUs, summing to 19 s.", "Its runs, timed or not, include those on the perfect crystal, and any on an element, but not those behind its hull of competing phases."]}}